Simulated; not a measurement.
{"formula": "Ti2PdPt", "space_group": "P4/mmm", "property": "relaxed structure and formation energy", "method": {"name": "r²SCAN", "program": "dft", "known_error": "On alloys and other crystals with few anions or none in our tests, it missed measured formation enthalpies by 0.05 eV per atom and volumes by 1.5% on average. Its competing phases and elements may have used any of our builds. Put on one zero, their energies agreed within 0.13 meV per atom in nine of ten, but about one magnetic run in fifty ended in another state."}, "notes": ["A learned potential took the relaxation's first steps, and DFT finished it. No distortion of lower symmetry was looked for, except any that an order of spins or orbitals brings, so the crystal may be unstable against one.", "The values with spin–orbit coupling rest on a further run, with no atom moved and the spins started along c. All the others leave it out.", "The hull is built from a list of measured and predicted phases of these elements, in the same method. Most of those were relaxed by a learned potential and then loosely by DFT, which in a few left the potential's cell as it was.", "In our tests the cohesive energies of 22 transition metals missed by 0.4 eV per atom on average, and a compound carries its elements' errors in proportion.", "The states at the Fermi level are averaged over about 0.1 eV.", "The formation energy is relative to ω-Ti (lower in r²SCAN than its usual form), fcc Pd (ferromagnetic in r²SCAN, unlike the real metal; the moments lower that metal by about 10 meV per Pd atom) and fcc Pt.", "Our list of phases has no other structure of this formula, so none was compared.", "r²SCAN can give a metal moments that are too large, or that the real one lacks, and can choose the wrong order."], "values": {"formation_energy_eV_per_atom": -0.769, "energy_above_hull_meV_per_atom": 33, "cohesive_energy_eV_per_atom": 5.56, "band_gap_eV": 0.0, "states_at_fermi_level_per_eV_per_atom": 0.7, "unenhanced_sommerfeld_coefficient_mJ_per_K2_per_mol_of_atoms": 1.64, "density_g_per_cm3": 10.7, "volume_Å3_per_atom": 15.41, "magnetic_order": "antiferromagnetic", "kind_of_order_is_decided_in_this_method": true, "net_moment_μB_per_formula_unit": 0.0, "formation_energy_with_spin_orbit_eV_per_atom": -0.765, "band_gap_with_spin_orbit_eV": 0.0, "states_at_fermi_level_with_spin_orbit_per_eV_per_atom": 0.69, "dimensions_of_bonding": 3, "is_polar": false, "nearest_neighbours_Å": {"Ti–Pt": 2.77, "Ti–Pd": 2.79}, "neighbours": {"Ti": "4 Pt at 2.77 Å, 4 Pd at 2.79 Å and 4 Ti at 2.82 Å [cuboctahedron]", "Pd": "8 Ti at 2.79 Å and 4 Pd at 2.82 Å [cuboctahedron]", "Pt": "8 Ti at 2.77 Å and 4 Pt at 2.82 Å [cuboctahedron]"}, "shortest_distances_of_other_pairs_Å": {"Pd–Pt": 3.86}, "lowest_mixture_of_other_formulas": [{"formula": "Ti5Pt3", "space_group": "P-4m2", "share_of_atoms": 0.5, "formation_energy_eV_per_atom": -0.866, "structure_is_by_analogy": true}, {"formula": "TiPd2", "space_group": "Immm", "share_of_atoms": 0.375, "formation_energy_eV_per_atom": -0.649, "structure_is_from": "the Materials Project"}, {"formula": "TiPt", "space_group": "P2_1/m", "share_of_atoms": 0.125, "formation_energy_eV_per_atom": -1.005, "structure_is_by_analogy": true}], "energy_above_that_mixture_meV_per_atom": 33}, "structure": {"cell": {"a": 2.824, "c": 7.728}, "sites": [["Ti", "2g", 0, 0, 0.2517], ["Pd", "1c", 0.5, 0.5, 0], ["Pt", "1d", 0.5, 0.5, 0.5]], "relaxed_in": "r²SCAN", "before_relaxation": {"source": "a calculated one from the Alexandria database", "space_group": "P4/mmm", "cell": {"a": 2.84, "c": 7.717}, "sites": [["Ti", "2g", 0, 0, 0.2518], ["Pd", "1c", 0.5, 0.5, 0], ["Pt", "1d", 0.5, 0.5, 0.5]]}}, "run_times": {"relaxation_and_ground_state": ["The learned potential PET-MAD, first guess at the structure, which DFT may not use (4 atoms): 19 s on 4 vCPUs (Intel Xeon).", "r²SCAN single point, 13 runs: from 5 s (4 atoms, 128 k-points, spin-polarised) to 41 s (8 atoms, 400 k-points, spin-polarised, light settings) on 4 vCPUs (Intel Xeon), summing to 3.9 min.", "r²SCAN relaxation (4 atoms, 588 k-points, spin-polarised, 5 steps): 15 s on 4 vCPUs (Intel Xeon).", "r²SCAN relaxation, 2 runs (4 atoms, 3,468 k-points, spin-polarised): 18 s (4 steps) and 32 s (6 steps) on 16 vCPUs (Intel Xeon).", "r²SCAN single point, 4 runs (8 atoms, spin-polarised, light settings): from 60 s to 90 s (both of those: 400 k-points) on 4 vCPUs (Intel Xeon), summing to 4.8 min.", "r²SCAN single point with band energies (4 atoms, 3,468 k-points, bands at 328 k-points, spin-polarised): 19 s on 16 vCPUs (AMD EPYC).", "r²SCAN single point with density of states (4 atoms, 2,250 k-points, spin-polarised): 31 s on 4 vCPUs (Intel Xeon).", "r²SCAN+SOC single point with density of states (4 atoms, 2,250 k-points): 39 s on 16 vCPUs (Intel Xeon).", "Together these used 68 vCPU-minutes."]}}